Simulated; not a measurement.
{"formula": "BaSn2S5", "space_group": "Pccn", "property": "relaxed structure and ground state", "method": {"name": "LAK", "program": "VASP 6.6.1", "in_general": "The crystal is relaxed with density functional theory in VASP, a plane-wave PAW code, using LAK, a meta-GGA functional, with spin. DFT starts from a learned potential's guess (PET-MAD or PET-OMat) where that lies near the starting structure, and from the starting structure too where the guess goes far. A few collinear magnetic orders are tried wherever a moment survives, and the relaxation keeps the starting symmetry unless such an order lowers it. All this is at 0 K, for perfectly ordered crystals, without zero-point energy, spin–orbit coupling, a Hubbard U or long-range dispersion forces. VASP gives the energies, forces and stresses, and our own optimiser moves the atoms and the cell, with the stress corrected for the finite cutoff."}, "caution": "Some of these results are doubtful; see the notes after them.", "structure": {"cell": {"a": 6.764, "b": 10.848, "c": 11.694}, "sites": [["Ba", "4c", 0.25, 0.25, 0.2024], ["Sn", "8e", 0.2464, 0.559, 0.4731], ["S", "4d", 0.25, 0.75, 0.351], ["S", "8e", 0.0499, 0.5264, 0.6464], ["S", "8e", 0.0702, 0.1325, 0.4358]], "relaxed_in": "LAK", "starting_structure": "a measured one from the Crystallography Open Database", "before_relaxation": {"space_group": "Pccn", "cell": {"a": 6.674, "b": 10.607, "c": 11.394}, "sites": [["Ba", "4c", 0.25, 0.25, 0.198], ["Sn", "8e", 0.2465, 0.5596, 0.4728], ["S", "4d", 0.25, 0.75, 0.3455], ["S", "8e", 0.0501, 0.5292, 0.6492], ["S", "8e", 0.0702, 0.1349, 0.4349]]}}, "values": {"volume_Å3_per_atom": 26.81, "density_g_per_cm3": 4.14, "formation_energy_eV_per_atom": -1.024, "band_gap_eV": 2.25, "least_direct_gap_eV": 2.32, "magnetic_order": "none"}, "measured": ["Measured at an unlisted temperature: a = 6.674 Å, b = 10.607 Å and c = 11.394 Å (Luo et al., Inorganic Chemistry, 2012; COD 4331672). The relaxed volume is 6.4% larger. In the measured cell, the relaxed fractional coordinates put every atom within 0.07 Å of its measured place."], "notes_on_the_results": {"notes": ["Relaxed BaSn₂S₅: space group Pccn, 32 atoms in the primitive cell, 26.81 Å³ per atom, 4.14 g/cm³", "Neighbours: Ba has 10 S at 3.25 to 3.62 Å. Sn has 5 S at 2.45 to 2.61 Å [SnS₅ trigonal bipyramid]. S1 has 2 Sn at 2.52 Å (111° apart) and 2 Ba at 3.44 Å. S2 has 2 Sn at 2.45 and 2.61 Å (91° apart) and 2 Ba at 3.35 and 3.62 Å. S3 has 2 Sn at 2.46 and 2.56 Å (95° apart) and 2 Ba at 3.25 and 3.58 Å. The shortest Sn–Sn distance is 3.63 Å.", "Formation energy: −1.024 eV per atom, from bcc Ba (space group Im-3m), grey Sn (space group Fd-3m) and orthorhombic S₈ (space group Fddd).", "Magnetism: no moments survive from a start with parallel spins.", "Band gap (LAK): 2.25 eV, indirect, from a point near k = (0, 0, 0.33) to Γ. At their nearest, the two edges' k-points lie 0.18 Å⁻¹ apart. The least direct gap is 2.32 eV, at Γ. Here k is in the reciprocal axes of the conventional cell.", "With the PAW file Sn_sv_GW, LAK's forces can be rough on this run's grid, so the atoms' positions and the cell may be slightly off, and with them the gap and its edges' k-points."], "on_the_method": {"caveats": ["With the PAW file Sn_sv_GW, LAK's forces can be rough on this run's grid, so the atoms' positions and the cell may be slightly off, and with them the gap and its edges' k-points."]}}, "run_times": {"this_calculation": ["The learned potential PET-MAD, first guess at the structure, which DFT may not use (32 atoms): 12 s on 4 vCPUs (AMD EPYC).", "VASP, LAK single point (32 atoms, 8 k-points, spin-polarised, light settings): 32 min on 4 vCPUs (AMD EPYC).", "VASP, LAK single point (32 atoms, 24 k-points): 9.3 min on 16 vCPUs (AMD EPYC).", "The learned potential PET-OMat, finite-difference Hessian to precondition DFT's relaxation (32 atoms): 22 s on 4 vCPUs (AMD EPYC).", "VASP, LAK relaxation (32 atoms, 8 k-points, 7 steps): 22 min on 16 vCPUs (AMD EPYC).", "VASP, LAK single point with band energies (32 atoms, 12 k-points, bands at 70 k-points): 37 min on 16 vCPUs (AMD EPYC).", "Together these used 20 vCPU-hours."]}}